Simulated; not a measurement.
{"property": "binding energies and charge levels of a defect pair", "host": "rock-salt MgO", "formula": "MgO", "space_group": "Fm-3m", "defect": "B on a site of Mg next to B on a site of Mg", "symbol": "B_Mg–B_Mg", "method": "The defects' values and the gaps are calculated by DFT, and not measured. The main ones are the hybrid HSE06's, with PBE0's and r²SCAN's beside them where those were obtained. The program is the DFT code, a plane-wave PAW code, at 420 eV, with one mean-value k-point in each supercell. In every functional the cell is held at r²SCAN's lattice, and the host's sites and the distances between them are r²SCAN's. At each charge r²SCAN relaxed many starts in the small cell (sites, bonds made or broken, spins and random moves), and the best of those in the main cell. HSE06 then relaxed the best few at the charges that might be stable, with further starts where a carrier might settle on one atom. PBE0, whose gap is wider, relaxed HSE06's lowest states again. Charged cells have Kumagai and Oba's correction (Phys. Rev. B 89, 195205), by our own code, with the static permittivity. Band edges are the perfect crystal's in the same functional, a hybrid's from a coarse mesh plus r²SCAN's change to a fine one, and they aren't shifted to the measured gap. As a check of the size, r²SCAN's lowest structures were relaxed again in the large cell. There is no spin–orbit coupling, dispersion term or vibrational energy. Each run's spin is collinear and fixed. Open shells with no net spin were tried only on dangling bonds in a covalent crystal, or where some moments had turned over by themselves. Holes on separate anions were mostly tried only with parallel spins, so their net spin is undecided.", "known_error": "Against 60 measured levels of pairs, most of them in Si and none a deep one in an oxide, this method's HSE06 missed by 0.09 eV on average and by at most 0.42, so close levels or spins may be in the wrong order, and 14 of the 60 came out metastable or at or beyond a band's edge. Against 18 measured binding energies HSE06 missed by 0.21 eV on average and by at most 0.74, nearly always binding too strongly. Other functionals' values weren't checked against measurements. Levels in wide-gap oxides and nitrides are probably less sure, since they move with the share of exact exchange. The large cell moved about 95% of r²SCAN's levels and bindings by 0.09 eV or less, though it tends to move a layered host's further. Searching 61 defects again, with three times the random moves, found a lower state in HSE06 for 5 of them, by 0.2 to 0.5 eV, and at 7 of 183 stable charges.", "definitions": "The two parts are nearest neighbours of their kinds of site, and an interstitial lies beside its partner or on an atom beside it. A binding energy is the separate parts' energy less the pair's, so it's positive where they attract. At a fixed charge the parts share it in the cheapest way that their counted states allow, which may leave a hole (h⁺) or an electron (e⁻) to the crystal. At a given Fermi level each has its own stable charge, and electrons come and go at that level. A neutral defect is the lowest of its neutral state and its charged ones with their carriers given to the crystal, at the band's edge or self-trapped. Each charge has the lowest sites, shape and spin that were found for it, so a level may join states on unlike sites. Levels are thermodynamic. Stable charges, structures and unlabelled values are HSE06's. A level at or just beyond an edge is of a localised state, and may lie inside the real gap, above all where HSE06's is too narrow. Another functional's values are for the same charges, from its own valence band, and may lie outside its own gap. They're left out where no such state was obtained in it, or its lowest isn't counted. A state isn't counted if a carrier has over 30% of its weight spread on the far half of the atoms, so shallow, hydrogen-like levels are missing, and such a donor or acceptor shows as charged across the gap. Nor is one in which the host breaks down at an extreme charge, by joining its anions with more holes than the parts bring or by further atoms leaving their sites, though most that have a milder charge's shape do count, as do most pairs with v_O at +2. Such states weren't searched in full. A state's energy is its cell's less the perfect cell's, with its electrons exchanged at the valence band's top and no reservoir for its atoms. Its nearest atoms are in Å from its middle. An atom's moment is the spin in its share of the cell, which can be a neighbour's dangling bond's. A small v is a vacancy.", "notes_with_values_in_HSE06_unless_they_name_another_method": ["Some of these results are doubtful; see the notes after them."], "band_gap_eV": {"HSE06": 6.54, "PBE0": 7.28, "r2SCAN": 5.68}, "binding_energies": {"at_fixed_charge": [{"reaction": "B_Mg(+1) + B_Mg(+1) → B_Mg–B_Mg(+2)", "binding_eV": {"HSE06": 0.73, "PBE0": 0.73, "r2SCAN": 0.73, "r2SCAN_in_the_large_cell": 0.75}}, {"reaction": "B_Mg(0) + B_Mg(0) → B_Mg–B_Mg(0)", "binding_eV": {"HSE06": 4.67, "PBE0": 4.66, "r2SCAN": 4.45, "r2SCAN_in_the_large_cell": 4.45}}, {"reaction": "B_Mg(-1) + B_Mg(0) → B_Mg–B_Mg(-1)", "binding_eV": {"HSE06": 4.59, "PBE0": 4.58, "r2SCAN": 4.47, "r2SCAN_in_the_large_cell": 4.5}}], "by_fermi_level_in_HSE06": [{"fermi_level": "the valence band's top", "reaction": "B_Mg(+1) + B_Mg(+1) → B_Mg–B_Mg(+2)", "binding_eV": {"HSE06": 0.73}}, {"fermi_level": "mid-gap", "reaction": "B_Mg(+1) + B_Mg(+1) → B_Mg–B_Mg(+2)", "binding_eV": {"HSE06": 0.73}}, {"fermi_level": "the conduction band's bottom", "reaction": "B_Mg(-2) + B_Mg(-2) → B_Mg–B_Mg(-1) + 3 e⁻", "binding_eV": {"HSE06": 4.21}}], "between_neutral_defects_in_HSE06": {"binding_eV": {"HSE06": 4.67}, "with_their_carriers_in_the_crystal": []}}, "stable_charges_in_HSE06": [2, 0, -1], "charge_transition_levels": [{"transition": "(+2/0)", "above_valence_band_eV": {"HSE06": 3.72, "PBE0": 4.1, "r2SCAN": 2.89, "r2SCAN_in_the_large_cell": 2.89}, "below_conduction_band_in_HSE06_eV": 2.82}, {"transition": "(0/-1)", "above_valence_band_eV": {"HSE06": 6.3, "PBE0": 6.68, "r2SCAN": 5.41, "r2SCAN_in_the_large_cell": 5.38}, "below_conduction_band_in_HSE06_eV": 0.24}], "levels_of_metastable_charges_between": [{"transition": "(+2/+1)", "above_valence_band_eV": {"HSE06": 4.51, "r2SCAN": 3.63}, "below_conduction_band_in_HSE06_eV": 2.03}, {"transition": "(+1/0)", "above_valence_band_eV": {"HSE06": 2.94, "r2SCAN": 2.14}, "below_conduction_band_in_HSE06_eV": 3.61}], "parts_alone": {"B_Mg": {"stable_charges_in_HSE06": [1, 0, -1, -2], "charge_transition_levels": [{"transition": "(+1/0)", "above_valence_band_eV": {"HSE06": 5.69, "PBE0": 6.07, "r2SCAN": 4.74, "r2SCAN_in_the_large_cell": 4.74}, "below_conduction_band_in_HSE06_eV": 0.85}, {"transition": "(0/-1)", "above_valence_band_eV": {"HSE06": 6.22, "PBE0": 6.6, "r2SCAN": 5.43, "r2SCAN_in_the_large_cell": 5.42}, "below_conduction_band_in_HSE06_eV": 0.32}, {"transition": "(-1/-2)", "above_valence_band_eV": {"HSE06": 6.52, "PBE0": 6.91, "r2SCAN": 5.8, "r2SCAN_in_the_large_cell": 5.76}, "below_conduction_band_in_HSE06_eV": 0.02}]}}, "states": [{"method": "HSE06", "charge": 2, "stable_for_fermi_levels_eV": [0.0, 3.72], "net_spin_μB": 0, "structure": "One B lies 0.96 Å from a 6-fold site of Mg, with 3 O at 1.38 to 1.41 Å and 3 Mg at 2.40 to 2.43 Å. One B lies 0.96 Å from a 6-fold site of Mg, with 3 O at 1.38 to 1.41 Å and 3 Mg at 2.40 to 2.43 Å. Those two atoms are 3.59 Å apart.", "energy_eV": {"HSE06": 3535.53}, "of_which_Kumagai_Oba_correction_eV": 0.417, "nearest_atoms": ["B -0.50 1.64 -0.52", "B 0.50 -1.64 0.52", "O 0.74 1.26 -0.08", "O -0.74 -1.26 0.08", "O 0.97 -1.13 1.74", "O -0.97 1.13 -1.74", "O -1.00 2.88 -0.09", "O 1.01 -2.88 0.09", "Mg -1.17 -3.28 -0.01", "Mg 1.17 3.28 0.01", "Mg -1.07 3.26 -2.21", "Mg 1.07 -3.26 2.21", "Mg -1.15 -0.98 2.17", "Mg 1.15 0.98 -2.17", "O 1.04 3.17 -2.11", "O -1.04 -3.17 2.11", "O 1.06 -1.03 -2.23", "O -1.06 1.03 2.23", "O -3.29 1.03 0.01", "O 3.29 -1.03 -0.01"], "next_state_found": {"method": "HSE06", "higher_by_eV": {"HSE06": 0.1}, "net_spin_μB": 0, "structure": "One B lies 0.98 Å from a 6-fold site of Mg, with 3 O at 1.39 to 1.44 Å and 2 Mg at 2.40 Å. One B lies 0.93 Å from a 6-fold site of Mg, with 3 O at 1.40 Å and 3 Mg at 2.43 to 2.44 Å. Those two atoms are 3.06 Å apart."}}, {"method": "HSE06", "charge": 1, "stable_for_fermi_levels_eV": null, "net_spin_μB": 1, "structure": "One B lies 0.92 Å from a 6-fold site of Mg, with 3 O at 1.43 to 1.49 Å, 1 B at 1.83 Å and 3 Mg at 2.43 to 2.44 Å. One B lies 0.91 Å from a 6-fold site of Mg, with 3 O at 1.43 to 1.49 Å, 1 B at 1.83 Å and 3 Mg at 2.43 to 2.44 Å. A 6-fold site of Mg is empty, 3.13 Å from the B and 3.12 Å from the B. Those two atoms are 1.83 Å apart. Its largest moments, in μB, are 0.30 on B and 0.30 on B.", "energy_eV": {"HSE06": 3540.039}, "of_which_Kumagai_Oba_correction_eV": 0.047}, {"method": "HSE06", "charge": 0, "stable_for_fermi_levels_eV": [3.72, 6.3], "net_spin_μB": 0, "structure": "One B lies 0.81 Å from a 6-fold site of Mg, with 3 O at 1.49 to 1.59 Å, 1 B at 1.62 Å and 3 Mg at 2.47 to 2.50 Å. One B lies 0.81 Å from a 6-fold site of Mg, with 3 O at 1.49 to 1.59 Å, 1 B at 1.62 Å and 3 Mg at 2.47 to 2.50 Å. A 6-fold site of Mg is empty, 3.07 Å from the B and 3.07 Å from the B. Those two atoms are 1.62 Å apart.", "energy_eV": {"HSE06": 3542.975}, "of_which_Kumagai_Oba_correction_eV": 0, "nearest_atoms": ["B 0.45 1.18 0.22", "B -0.45 0.22 1.18", "O 0.16 0.98 -1.23", "O -0.16 -1.23 0.98", "O 1.96 0.86 0.56", "O -1.96 0.56 0.86", "O -0.14 0.60 2.69", "O 0.14 2.70 0.60", "O -2.22 -1.39 -1.36", "O 2.23 -1.37 -1.39", "O 0.00 -3.62 -1.37", "O 0.02 -1.37 -3.63", "Mg 2.17 0.67 -1.49", "Mg -2.17 -1.49 0.68", "Mg 0.04 2.93 -1.49", "Mg -0.04 -1.49 2.93", "Mg -2.19 0.67 2.90", "Mg 2.20 2.90 0.67", "Mg 1.97 -1.35 0.61", "Mg -1.97 0.62 -1.35", "Mg -2.02 -1.39 -3.41", "Mg 0.01 -3.42 -3.42", "Mg 2.03 -3.43 -1.39", "Mg -2.03 -3.44 -1.40", "Mg 2.05 -1.40 -3.45", "O 2.16 2.88 -1.43"], "next_state_found": {"method": "HSE06", "higher_by_eV": {"HSE06": 0.05}, "net_spin_μB": 0, "structure": "One B lies 0.81 Å from a 6-fold site of Mg, with 2 O at 1.39 to 1.43 Å, 1 B at 1.61 Å and 1 Mg at 2.38 Å. One B lies 0.81 Å from a 6-fold site of Mg, with 2 O at 1.39 to 1.43 Å, 1 B at 1.61 Å and 1 Mg at 2.38 Å. A 6-fold site of Mg is empty, 3.10 Å from the B and 3.10 Å from the B. Those two atoms are 1.61 Å apart."}}, {"method": "HSE06", "charge": -1, "stable_for_fermi_levels_eV": [6.3, 6.54], "net_spin_μB": 1, "structure": "One B lies 0.78 Å from a 6-fold site of Mg, with 2 O at 1.44 to 1.50 Å, 1 B at 1.56 Å and 1 Mg at 2.39 Å. One B lies 0.78 Å from a 6-fold site of Mg, with 2 O at 1.44 to 1.50 Å, 1 B at 1.56 Å and 1 Mg at 2.39 Å. A 6-fold site of Mg is empty, 3.08 Å from the B and 3.08 Å from the B. Those two atoms are 1.56 Å apart. Its largest moments, in μB, are 0.31 on B and 0.31 on B.", "energy_eV": {"HSE06": 3549.274}, "of_which_Kumagai_Oba_correction_eV": 0.281, "nearest_atoms": ["B 0.15 1.25 0.00", "B 1.25 0.15 0.00", "O 1.00 -1.26 0.00", "O -1.27 1.00 0.00", "O 0.56 2.70 0.00", "O 2.70 0.56 0.00", "O -1.38 -3.62 -0.01", "O -3.62 -1.37 -0.01", "O -1.38 -1.38 2.24", "O -1.38 -1.38 -2.24", "Mg 2.95 -1.52 0.00", "Mg -1.53 2.95 0.00", "O 0.70 0.70 2.42", "O 0.70 0.70 -2.42", "Mg 0.65 -1.34 -2.13", "Mg -1.34 0.65 -2.13", "Mg 0.65 -1.34 2.13", "Mg -1.34 0.65 2.13", "Mg 2.74 0.68 2.19", "Mg 2.74 0.68 -2.19", "Mg 0.67 2.74 2.19", "Mg 0.68 2.74 -2.19", "Mg -3.42 -1.39 2.03", "Mg -1.39 -3.42 2.03", "Mg -3.43 -3.43 -0.01", "Mg -1.40 -3.43 -2.04"], "next_state_found": {"method": "HSE06", "higher_by_eV": {"HSE06": 0.04}, "net_spin_μB": 1, "structure": "One B lies 0.88 Å from a 6-fold site of Mg, with 2 O at 1.47 Å and 1 B at 1.57 Å. One B lies 0.69 Å from a 6-fold site of Mg, with 2 O at 1.49 Å, 1 B at 1.57 Å and 1 Mg at 2.43 Å. A 6-fold site of Mg is empty, 2.09 Å from the B and 3.66 Å from the B. Those two atoms are 1.57 Å apart. Its largest moments, in μB, are 0.33 on B and 0.30 on B."}}, {"method": "HSE06", "charge": -2, "stable_for_fermi_levels_eV": null, "net_spin_μB": 0, "structure": "One B lies 0.70 Å from a 6-fold site of Mg, with 2 O at 1.42 to 1.44 Å and 1 B at 1.68 Å. One B lies between the sites, with 1 O at 1.42 Å, 1 B at 1.68 Å and 3 Mg at 2.23 to 2.54 Å. A 6-fold site of Mg is empty, 2.29 Å from the B and 3.93 Å from the B. Those two atoms are 1.68 Å apart.", "energy_eV": {"HSE06": 3556.186}, "of_which_Kumagai_Oba_correction_eV": 0.895}], "search": {"charges_tried": [-2, -1, 0, 1, 2], "r2SCAN_relaxations_in_the_small_cell": 297, "r2SCAN_relaxations_in_the_main_cell": 37, "HSE06_relaxations": 17}, "host_crystal": {"lattice": "relaxed in r²SCAN", "primitive_cell_Å": ["2.1022 -2.1022 0.0000", "-2.1022 0.0000 -2.1022", "2.1022 2.1022 0.0000"], "atoms_Å": ["Mg 0.0000 0.0000 0.0000", "O 2.1022 0.0000 0.0000"], "static_permittivity_in_r2SCAN_xx_yy_zz": [9.8, 9.8, 9.8], "supercells": {"small": {"atoms": 78, "nearest_image_Å": 9.9}, "main": {"atoms": 160, "nearest_image_Å": 12.6, "matrix": [[1, 4, 5], [-1, -2, 3], [3, -2, -1]], "k_point": [0.23, -0.23, -0.25]}, "large": {"atoms": 350, "nearest_image_Å": 16}}}, "notes_on_the_results": {"notes_with_values_in_HSE06_unless_they_name_another_method": ["B_Mg(-2) has more electrons than such parts usually hold, near the conduction band, so some may be the host's own."]}, "run_times": ["search of many r²SCAN relaxations, four at a time, in the small cell, 7 runs (78 atoms): 631 to 1,580 s each on 16 vCPUs (AMD EPYC).", "r²SCAN relaxation, in the main cell, 39 runs: 43 to 299 s each on 8 vCPUs (AMD EPYC, Intel Xeon).", "HSE06 band edges, in the primitive cell (2 atoms): 10 s on 32 vCPUs (AMD EPYC).", "r²SCAN band edges, in the primitive cell, 2 runs (2 atoms): 6 to 21 s each on 32 vCPUs (AMD EPYC).", "HSE06 relaxation, in the main cell, 18 runs: 5 to 18 s each on one H100.", "r²SCAN relaxation, in the large cell, 4 runs: 5 to 8 s each on one H100.", "PBE0 relaxation, in the main cell, 4 runs: 5 to 7 s each on one H100.", "PBE0 band edges, in the primitive cell (2 atoms): 7 s on 32 vCPUs (AMD EPYC)."]}